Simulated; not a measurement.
{"formula": "LaCu2Ga2", "space_group": "P4/nmm", "property": "electric field gradients and quadrupole couplings", "method": {"name": "r²SCAN", "program": "dft", "known_error": "In our tests on 74 crystals, 83 quadrupole couplings of various elements lay typically 10% from the measured ones, and within 25% four times in five, though small ones can be far off."}, "notes": ["The gradients are for atoms at rest. Vzz is the tensor's principal value of largest size. A coupling is the size of eQVzz/h, for the isotope's tabulated quadrupole moment Q (Stone, IAEA, INDC(NDS)-0833, 2021). A site's number counts its element's sites in the structure's order."], "caution": "Some of these results are doubtful; see the notes after them.", "values": {"sites": {"La": {"Vzz_1e21_V_per_m2": 5.62, "asymmetry": 0.0, "isotope": "139La", "quadrupole_coupling_size_MHz": 28.0, "highest_NQR_line_MHz": 6.0}, "Cu1": {"Vzz_1e21_V_per_m2": 0.26, "asymmetry": 0.0, "Vzz_axis": "along c", "isotope": "63Cu", "quadrupole_coupling_size_MHz": 1.37, "highest_NQR_line_MHz": 0.685}, "Cu2": {"Vzz_1e21_V_per_m2": 0.22, "asymmetry": 0.0, "Vzz_axis": "along c (towards a neighbouring Ga)", "isotope": "63Cu", "quadrupole_coupling_size_MHz": 1.18, "highest_NQR_line_MHz": 0.591}, "Ga1": {"Vzz_1e21_V_per_m2": -5.09, "asymmetry": 0.0, "isotope": "69Ga", "quadrupole_coupling_size_MHz": 21.0, "highest_NQR_line_MHz": 10.5}, "Ga2": {"Vzz_1e21_V_per_m2": 1.36, "asymmetry": 0.0, "isotope": "69Ga", "quadrupole_coupling_size_MHz": 5.64, "highest_NQR_line_MHz": 2.82}}}, "structure": {"origin_choice": 2, "cell": {"a": 4.283, "c": 9.991}, "sites": [["La", "2c", 0.25, 0.25, 0.2463], ["Cu", "2a", 0.75, 0.25, 0], ["Cu", "2c", 0.25, 0.25, 0.629], ["Ga", "2b", 0.75, 0.25, 0.5], ["Ga", "2c", 0.25, 0.25, 0.8754]], "relaxed_in": "r²SCAN", "starting_structure": "a calculated one from the Alexandria database"}, "ground_state": {"method": "r²SCAN", "program": "dft", "energy_above_hull_meV_per_atom": 14, "magnetic_order": "none"}, "notes_on_the_results": {"notes": ["At Cu2, a coarser mesh of k-points changes the gradient by 6%.", "By Löwdin's projections, Cu1's d orbitals hold 9.69 electrons, and dxy + dx²−y² − (dxz + dyz)/2 − dz² is +0.01, with z along the axis of Vzz; Cu2's d orbitals hold 9.67 electrons, and dxy + dx²−y² − (dxz + dyz)/2 − dz² is −0.01, with z along the axis of Vzz. These counts move charge from anions to cations, so they compare only between sites with like neighbours, and to about 0.03 electron. A positive imbalance makes Vzz more positive, but uneven p orbitals, which aren't counted, often outweigh it.", "At La, Ga1 and Ga2, a coarser mesh of k-points may change the gradient by up to a quarter, or by 0.04 × 10²¹ V/m² where it is small."]}, "run_times": {"this_property": ["r²SCAN single point with electric field gradients (10 atoms, 2,250 k-points): 19 s on 16 vCPUs (AMD EPYC).", "r²SCAN single point with electric field gradients (10 atoms, 1,024 k-points): 78 s on 4 vCPUs (Intel Xeon).", "r²SCAN single point (10 atoms, 486 k-points): 33 s on 4 vCPUs (Intel Xeon).", "Together these used 12 vCPU-minutes."]}}